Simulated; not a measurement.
{"formula": "Au4BiSb3", "space_group": "Pm-3m", "property": "band gap", "method": {"name": "HSE06, without phonons or spin–orbit coupling, but for the values that name the coupling", "program": "dft", "known_error": "In our tests HSE06 closed several narrow gaps, of up to 0.3 eV, and an optical one of 0.75 eV. A zero can also be false where the real crystal has a lower symmetry."}, "structure": {"cell": {"a": 5.75}, "sites": [["Au", "1a", 0, 0, 0], ["Au", "3c", 0, 0.5, 0.5], ["Bi", "1b", 0.5, 0.5, 0.5], ["Sb", "3d", 0.5, 0, 0]], "relaxed_in": "r²SCAN", "starting_structure": "a calculated one from the Alexandria database"}, "values": {"band_gap_eV": 0.0, "band_gap_with_spin_orbit_eV": 0.0}, "ground_state": {"method": "r²SCAN", "program": "dft", "energy_above_hull_meV_per_atom": 38, "band_gap_eV": 0.0, "band_gap_with_spin_orbit_eV": 0.0, "magnetic_order": "none"}, "notes_on_the_results": {"notes": ["When HSE06 is made self-consistent with spin–orbit coupling, there is still no gap."]}, "run_times": {"this_property": ["HSE06 single point with band energies (8 atoms, 5×5×5 k-mesh, bands at 3 k-points): 22 s on 16 vCPUs (AMD EPYC).", "r²SCAN+SOC single point with band energies (8 atoms, 128 k-points, with a search for the band edges over many further k-points): 10 s on 16 vCPUs (AMD EPYC).", "HSE06+SOC single point with band energies (8 atoms, 5×5×5 k-mesh, bands at 2 k-points): 2.0 min on 32 vCPUs (AMD EPYC).", "Together these used 74 vCPU-minutes."]}}